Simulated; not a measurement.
{"formula": "Ti2PtSi2", "space_group": "C2/m", "property": "plasma frequency and Fermi velocity", "method": {"name": "r²SCAN", "program": "The DFT code and BoltzTraP2 26.3.1", "known_error": "In our tests on 28 metals, its plasma frequencies missed the measured ones by 13% in the median and were mostly too high, most of all in the magnets Fe and FeSn, at 1.7 and 2.6 times the measured."}, "notes": ["BoltzTraP2 interpolated the bands from 3289 irreducible k-points. The sums over the Fermi surface are at 300 K, without spin–orbit coupling. The plasma frequency is Drude's, unscreened. All electrons are taken to have one mean free path λ, which isn't calculated. Correlations that make electrons heavier are left out."], "structure": {"cell": {"a": 9.886, "b": 3.81, "c": 9.062, "beta": 117.8}, "sites": [["Ti", "4i", 0.0176, 0, 0.1865], ["Ti", "4i", 0.1878, 0, 0.5989], ["Pt", "4i", 0.2887, 0, 0.1474], ["Si", "4i", 0.3697, 0, 0.9293], ["Si", "4i", 0.4641, 0, 0.6103]], "relaxed_in": "r²SCAN", "starting_structure": "a guess, made by putting other elements into a known structure and scaling its cell"}, "values": {"plasma_frequency_eV": 2.46, "rms_fermi_velocity_1e5_m_per_s": 2.45, "resistivity_times_mean_free_path_1e-16_ohm_m2": 21.8, "lowest_plasma_frequency_eV": 2.24, "highest_plasma_frequency_eV": 2.64, "resistivity_times_mean_free_path_along_best_axis_1e-16_ohm_m2": 19.1, "resistivity_times_mean_free_path_along_worst_axis_1e-16_ohm_m2": 25.5}, "ground_state": {"method": "r²SCAN", "program": "dft", "energy_above_hull_meV_per_atom": 86, "magnetic_order": "none"}, "notes_on_the_results": {"notes": ["The plasma frequency is 2.64 eV at 11° from [10−1], 2.49 along b and 2.24 at 5° from [101], with a root mean square of 2.46. On their own k-mesh, these sums have 0.58 states per eV and atom at the Fermi level.", "The resistivity times λ is 19.1 × 10⁻¹⁶ Ω m² at 10° from c, 21.8 along b and 25.5 at 10° from the normal to the bc plane, with a harmonic mean of 21.8.", "The remaining notes are on the crystal's structure and ground state.", "Another structure of this formula, one from Alexandria in space group P4/mbm, lies 65 meV per atom below the crystal."]}, "run_times": {"this_property": ["r²SCAN single point with band energies, 8 runs (10 atoms, 300 k-points): from 9 s to 24 s (both of those: bands at 320 k-points) on 16 vCPUs, summing to 2.2 min.", "BoltzTraP2, band interpolation and Boltzmann transport, 3 runs (10 atoms): from 4 s (5 bands, 134 irreducible k-points) to 6 s (6 bands, 1,014 irreducible k-points) on 4 vCPUs (Intel Xeon), summing to 15 s.", "BoltzTraP2, band interpolation and Boltzmann transport (10 atoms, 6 bands, 3,289 irreducible k-points): 25 s on 32 vCPUs (AMD EPYC).", "Together these used 49 vCPU-minutes."]}}